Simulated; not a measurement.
{"formula": "Sc4GaSnO", "space_group": "Cmcm", "property": "orbital make-up of the electronic states", "method": {"name": "r²SCAN, with Löwdin's projections of the states", "program": "our DFT code", "known_error": "In our tests on 61 crystals, our DFT code and VASP agreed within 0.05 eV on a centre and 1 point on a share nine times in ten, but another choice of orbitals often changes a share by 10 to 60% of itself, and typically moves a centre by 0.1 eV, or by 0.3 for an early metal's d and 0.7 for a metal's p."}, "notes": ["Our DFT code projects the states on free atoms' orbitals, made orthogonal by Löwdin's method, and our own script averages over energy, so counts and shares are approximate.", "A shell's centre is the mean energy of the middle 80% of its filled states, over all its element's atoms, and its marks are the means around their 10% and 90% points. Its count includes its share of the bonds, so a formally empty shell has one too.", "What a shell has below the lowest energy that is counted, as in the 2s bands of N, O and F, is left out, so its count can be short.", "Energies are from the Fermi level, and states are counted down to −12 eV, or −17 for Ga 4s and Sn 5s. A shell may have gaps between its marks, so its centre is a mean and needn't be a level. Weight in a distant band can pull a mark far out, and the centre too.", "Densities of states are of both spins, and are converged to about 5%, except beside narrow peaks and in dips. Those at the Fermi level are averaged over about 0.1 eV, so beside a steep edge they take in its tail.", "The rest of the states lies in shells that aren't named, such as most elements' outer s, or in no orbital, as between the atoms. Most metals' empty p shells aren't projected on, so their neighbours' counts and shares take in part of that weight.", "The d shell of Sc is wide enough to take in part of the neighbours' states, so its weight in the filled states and at the Fermi level can be too high.", "These states are calculated without spin–orbit coupling, which would split Sn 5p."], "caution": "The crystal's structure or ground state is in some doubt; see the notes after the results.", "values": {"filled_shells": {"Sc 3d": {"electrons_per_atom": 1.7, "centre_eV": -2.16, "lower_mark_eV": -6.8, "upper_mark_eV": -0.3}, "Ga 4s": {"electrons_per_atom": 1.3, "centre_eV": -6.33, "lower_mark_eV": -7.2, "upper_mark_eV": -4.6}, "Ga 4p": {"electrons_per_atom": 2.9, "centre_eV": -1.68, "lower_mark_eV": -3.6, "upper_mark_eV": -0.8}, "Sn 5s": {"electrons_per_atom": 1.4, "centre_eV": -7.89, "lower_mark_eV": -8.5, "upper_mark_eV": -5.5}, "Sn 5p": {"electrons_per_atom": 3.4, "centre_eV": -2.44, "lower_mark_eV": -3.8, "upper_mark_eV": -1.2}, "O 2p": {"electrons_per_atom": 4.9, "centre_eV": -6.72, "lower_mark_eV": -7.6, "upper_mark_eV": -5.9}}, "states_at_the_fermi_level_per_eV_per_atom": 0.53, "mean_states_per_eV_per_atom_in_ranges_from_the_fermi_level": {"−1.5 to 0 eV": 0.58, "−0.3 to 0 eV": 0.48, "0 to 0.3 eV": 0.52, "0 to 1.5 eV": 0.87}, "shares_at_the_fermi_level_percent": {"Sc 3d": 89, "Ga 4p": 3, "Sn 5p": 2, "O 2p": 1, "the rest": 5}, "states_at_the_fermi_level_per_eV_per_atom_of_its_element": {"Sc 3d": 0.83, "Ga 4s": 0.007, "Ga 4p": 0.11, "Sn 5s": 0.005, "Sn 5p": 0.059, "O 2p": 0.019}}, "structure": {"cell": {"a": 5.994, "b": 15.123, "c": 6.002}, "sites": [["Sc", "4c", 0, 0.0762, 0.25], ["Sc", "4c", 0, 0.4115, 0.25], ["Sc", "8d", 0.25, 0.25, 0], ["Ga", "4c", 0, 0.8859, 0.25], ["Sn", "4c", 0, 0.6062, 0.25], ["O", "4c", 0, 0.2516, 0.25]], "relaxed_in": "r²SCAN", "starting_structure": "a calculated one from the Alexandria database"}, "ground_state": {"method": "r²SCAN", "program": "our DFT code", "energy_above_hull_meV_per_atom": 65, "magnetic_order": "ferromagnetic"}, "notes_on_the_results": {"notes": ["Within 1.5 eV of the Fermi level the density of states, per eV and atom and averaged over about 0.1 eV, is highest (1.23) at −1.30 eV. It stays above half of that from −1.58 to −1.02 eV, which reaches beyond those 1.5 eV. Within 1.5 eV of the Fermi level it is lowest (0.12) at −0.35 eV.", "The remaining notes are on the crystal's structure and ground state.", "DFT often gives a metal weak moments that the real one lacks, so this one's may not be real."]}, "run_times": {"this_property": ["Our DFT code, r²SCAN single point with density of states (14 atoms, 294 k-points, 1,584-point k-mesh for the density of states, spin-polarised): 3.0 min on 16 vCPUs (Intel Xeon)."]}}